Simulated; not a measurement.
{"formula": "Zr2ZnSb3", "space_group": "P-4m2", "property": "optical response and colour of a metal", "method": {"name": "r²SCAN", "program": "dft", "known_error": "In our tests on 21 metals, its reflectance near 633 nm missed the measured one by 4 percentage points in the median, but by 19 to 28 in copper, TiN and AuAl₂, and in an earlier test by 38 in VN."}, "notes": ["The spectrum is that of independent particles, without local fields or spin–orbit coupling. The free electrons' damping isn't calculated, but taken as 0.1 eV. The transitions between bands are smeared by 0.1 eV, and their lifetimes, which would smooth peaks and dips, are left out.", "A reflectance is a flat surface's at normal incidence, and the colour is that of its mirror reflection in daylight. They and ε are means over polarisations. The film is free-standing and has that mean ε, and the sunlight is AM1.5G. The sphere is far smaller than the wavelength, and a value for a range is a mean over photon energy. The dip is the lowest clear local minimum from 390 to 750 nm, and its place is only rough.", "The lowest plasmon is taken as the first energy at which ε₁ rises through zero with an ε₂ under 2, or under 5 if that zero is sharp. The strongest peak of energy loss can lie far higher. Over 8 eV ε₁ often grazes zero, so the plasmon can be many eV wide, and another zero could have counted. Its energy hasn't been tested against measurement."], "values": {"unscreened_plasma_energy_of_free_electrons_eV": 3.69, "least_unscreened_plasma_energy_over_polarisations_eV": 2.37, "polarisation_of_plasmon_and_onset": "across c", "lowest_plasmon_eV": 16.68, "interband_onset_eV": null, "reflectance_percent": {"450 nm": 46, "550 nm": 40, "633 nm": 43, "650 nm": 44}, "permittivity_at_633_nm": {"ε1": 6.0, "ε2": 14}, "dip_in_reflectance": {"wavelength_nm": 560, "reflectance_percent": 40}, "interband_ε2": {"0.5 eV": 36, "0.75 eV": 31, "1 eV": 26, "1.25 eV": 19, "1.5 eV": 14, "2 eV": 14, "3 eV": 19, "5 eV": 13}, "colour_CIELAB": {"L*": 71, "a*": 2, "b*": -5, "C*": 5}, "sunlight_absorbed_by_an_opaque_piece_percent": 50, "daylight_through_a_10_nm_film_percent": 31, "width_of_hyperbolic_range_eV": 0.0, "absorption_of_a_small_sphere_in_water_um2_per_um3": {"400 to 700 nm": 10, "700 to 1350 nm": 6.6}, "mean_interband_ε2_from_800_to_2500_nm": 25}, "structure": {"cell": {"a": 3.957, "c": 8.654}, "sites": [["Zr", "2g", 0, 0.5, 0.2661], ["Zn", "1a", 0, 0, 0], ["Sb", "1b", 0.5, 0.5, 0], ["Sb", "2g", 0, 0.5, 0.6254]], "relaxed_in": "r²SCAN", "starting_structure": "a calculated one, made by putting other elements into a structure from the Materials Project or the Crystallography Open Database and relaxing it with the learned potential PET-OMat"}, "ground_state": {"method": "r²SCAN", "program": "dft", "energy_above_hull_meV_per_atom": 5, "magnetic_order": "none"}, "notes_on_the_results": {"notes": ["The free electrons' plasma energy is 3.69 eV (4.2 across c and 2.4 along c). The plasmon is given for light polarised across c, where the crystal conducts best. That polarisation's ε₁ first rises through zero at 1.41 eV, but with an ε₂ of 13 that is too damped to count as a plasmon. The lowest zero that is sharp, or has little loss, is the plasmon at 16.68 eV.", "Up to 8 eV, the mean ε₂ of the transitions between bands has a local peak of 20 at 3.2 eV. For light polarised across c, the ε₂ of the transitions between bands is already over 1 at 0.3 eV, the lowest energy that is looked at, so no onset is given. A clear window, in which it stays under 1 just above the plasmon, is looked for only where the plasmon lies under 5 eV.", "At 633 nm, depending on the polarisation, it reflects 43% across c and 45% along c, a contrast of 3 points by the unrounded values.", "Between 0.5 and 5 eV, a small sphere of it in water absorbs with its most prominent peak at 2.06 eV, where its cross-section for each volume is 11 μm² per μm³ and ε is 5.5 + 12i for the polarisation that absorbs most. By 5 eV that cross-section has risen further, to 40. The sphere's plasmon needs ε₁ near −3.5 and a small ε₂.", "From 0.3 eV, the lowest energy that is looked at, to 1.40 eV, ε₁ is negative for one polarisation and positive for another, and that is the widest of several such stretches. But to count as hyperbolic it has to be larger in size than ε₂ in both, and no such range is 0.05 eV wide. Within that stretch it comes nearest at 0.67 eV, where ε is −16 + 39i across c and 13 + 33i along c."]}, "run_times": {"this_property": ["r²SCAN single point with independent-particle optics (6 atoms, 432 k-points, 49 empty bands, k·p interpolation between the k-points): 11 min on 4 vCPUs (AMD EPYC)."]}}